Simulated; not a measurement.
{"formula": "Sc5MgNi4", "space_group": "P4/mmm", "property": "optical response and colour of a metal", "method": {"name": "r²SCAN", "program": "dft", "known_error": "In our tests on 21 metals, its reflectance near 633 nm missed the measured one by 4 percentage points in the median, but by 19 to 28 in copper, TiN and AuAl₂, and in an earlier test by 38 in VN."}, "notes": ["The spectrum is that of independent particles, without local fields or spin–orbit coupling. The free electrons' damping isn't calculated, but taken as 0.1 eV. The transitions between bands are smeared by 0.1 eV, and their lifetimes, which would smooth peaks and dips, are left out.", "A reflectance is a flat surface's at normal incidence, and the colour is that of its mirror reflection in daylight. They and ε are means over polarisations. The film is free-standing and has that mean ε, and the sunlight is AM1.5G. The sphere is far smaller than the wavelength, and a value for a range is a mean over photon energy. The dip is the lowest clear local minimum from 390 to 750 nm, and its place is only rough.", "The lowest plasmon is taken as the first energy at which ε₁ rises through zero with an ε₂ under 2, or under 5 if that zero is sharp. The strongest peak of energy loss can lie far higher. Over 8 eV ε₁ often grazes zero, so the plasmon can be many eV wide, and another zero could have counted. Its energy hasn't been tested against measurement."], "values": {"unscreened_plasma_energy_of_free_electrons_eV": 5.16, "least_unscreened_plasma_energy_over_polarisations_eV": 4.82, "polarisation_of_plasmon_and_onset": "none, as they are those of the mean ε", "lowest_plasmon_eV": 12.99, "interband_onset_eV": null, "reflectance_percent": {"450 nm": 37, "550 nm": 40, "633 nm": 43, "650 nm": 44}, "permittivity_at_633_nm": {"ε1": -0.71, "ε2": 9.7}, "dip_in_reflectance": {"wavelength_nm": 440, "reflectance_percent": 37}, "interband_ε2": {"0.5 eV": 51, "0.75 eV": 24, "1 eV": 15, "1.25 eV": 10, "1.5 eV": 8.6, "2 eV": 9.4, "3 eV": 11, "5 eV": 9.0}, "plasmonic_quality_−ε1/ε2_at_633_nm": 0.07, "colour_CIELAB": {"L*": 70, "a*": 2, "b*": 3, "C*": 4}, "sunlight_absorbed_by_an_opaque_piece_percent": 41, "daylight_through_a_10_nm_film_percent": 42, "width_of_hyperbolic_range_eV": 0.0, "absorption_of_a_small_sphere_in_water_um2_per_um3": {"400 to 700 nm": 21, "700 to 1350 nm": 9.6}, "mean_interband_ε2_from_800_to_2500_nm": 19}, "structure": {"cell": {"a": 3.153, "c": 17.341}, "sites": [["Sc", "1a", 0, 0, 0], ["Sc", "2g", 0, 0, 0.1812], ["Sc", "2g", 0, 0, 0.3601], ["Mg", "1d", 0.5, 0.5, 0.5], ["Ni", "2h", 0.5, 0.5, 0.0905], ["Ni", "2h", 0.5, 0.5, 0.2738]], "relaxed_in": "r²SCAN", "starting_structure": "a calculated one from the Alexandria database"}, "ground_state": {"method": "r²SCAN", "program": "dft", "energy_above_hull_meV_per_atom": 5, "magnetic_order": "none"}, "notes_on_the_results": {"notes": ["The free electrons' plasma energy is 5.16 eV (5.3 across c and 4.8 along c). The mean ε₁ first rises through zero at 2.10 eV, but with an ε₂ of 9.8 that is too damped to count as a plasmon. The lowest zero that is sharp, or has little loss, is the plasmon at 12.99 eV.", "Up to 8 eV, the mean ε₂ of the transitions between bands has a local peak of 12 at 3.6 eV. It is already over 1 at 0.3 eV, the lowest energy that is looked at, so no onset is given. A clear window, in which it stays under 1 just above the plasmon, is looked for only where the plasmon lies under 5 eV.", "At 633 nm, depending on the polarisation, it reflects 42% across c and 46% along c, a contrast of 5 points by the unrounded values.", "The absorption of a small sphere of it in water has no strong, clear peak between 0.5 and 5 eV, but rises to 60 μm² per μm³ by 5 eV. The sphere's plasmon needs ε₁ near −3.5 and a small ε₂.", "From 2.01 eV to 2.31 eV, ε₁ is negative for one polarisation and positive for another, and that is the widest of several such stretches. But to count as hyperbolic it has to be larger in size than ε₂ in both, and no such range is 0.05 eV wide. Within that stretch it comes nearest at 2.20 eV, where ε is 1.4 + 9.5i across c and −1.3 + 9.7i along c."]}, "run_times": {"this_property": ["r²SCAN single point with independent-particle optics (10 atoms, 392 k-points, 170 bands, k·p interpolation between the k-points): 3.7 min on 4 vCPUs (AMD EPYC)."]}}